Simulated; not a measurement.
{"formula": "PtGe", "space_group": "Pnma", "property": "relaxed structure and ground state", "method": {"name": "BEEF-vdW", "program": "VASP 6.6.1", "in_general": "The crystal is relaxed with density functional theory in VASP, a plane-wave PAW code, using BEEF-vdW, a nonlocal van der Waals functional that was trained on molecules, solids and surfaces, with spin. DFT starts from a learned potential's guess (PET-MAD or PET-OMat) where that lies near the starting structure, and from the starting structure too where the guess goes far. A few collinear magnetic orders are tried wherever a moment survives, and the relaxation keeps the starting symmetry unless such an order lowers it. All this is at 0 K, for perfectly ordered crystals, without zero-point energy, spin–orbit coupling or a Hubbard U. VASP gives the energies, forces and stresses, and our own optimiser moves the atoms and the cell, with the stress corrected for the finite cutoff."}, "structure": {"cell": {"a": 5.885, "b": 3.758, "c": 6.226}, "sites": [["Pt", "4c", 0.0018, 0.25, 0.1934], ["Ge", "4c", 0.3129, 0.25, 0.9133]], "relaxed_in": "BEEF-vdW", "starting_structure": "a measured one from the Crystallography Open Database", "before_relaxation": {"space_group": "Pnma", "cell": {"a": 5.719, "b": 3.697, "c": 6.084}, "sites": [["Pt", "4c", 0.0005, 0.25, 0.1908], ["Ge", "4c", 0.315, 0.25, 0.91]]}}, "values": {"volume_Å3_per_atom": 17.22, "density_g_per_cm3": 12.91, "formation_energy_eV_per_atom": -0.414, "band_gap_eV": 0.0, "magnetic_order": "none"}, "measured": ["Measured at an unlisted temperature: a = 5.719 Å, b = 3.697 Å and c = 6.084 Å (Graeber et al., Acta Crystallographica B 29, 1991, 1973; COD 2107071). The relaxed volume is 7.0% larger. In the measured cell, the relaxed fractional coordinates put every atom within 0.03 Å of its measured place."], "notes_on_the_results": {"notes": ["Relaxed PtGe: space group Pnma, 8 atoms in the primitive cell, 17.22 Å³ per atom, 12.91 g/cm³", "Neighbours: Pt has 6 Ge at 2.53 to 2.72 Å and 4 Pt (2 at 3.03 and 2 at 3.05 Å). Ge has 6 Pt at 2.53 to 2.72 Å. The shortest Ge–Ge distance is 3.09 Å.", "Formation energy: −0.414 eV per atom, from fcc Pt (space group Fm-3m, ferromagnetic in BEEF-vdW, unlike the real metal) and Ge (space group Fd-3m).", "Magnetism: no moments. No lower state came from starting with parallel spins.", "Band gap (BEEF-vdW): none, so it is a metal. Its electrons could fill whole bands, but these overlap the next by at least 1.37 eV. The density of states at the Fermi level, averaged over about 0.1 eV, is 0.27 per eV per atom."]}, "run_times": {"this_calculation": ["VASP, BEEF-vdW single point, 4 runs (8 atoms): from 66 s (200 k-points, light settings) to 2.6 min (320 k-points) on 16 vCPUs (AMD EPYC), summing to 7.3 min.", "The learned potential PET-OMat, finite-difference Hessian to precondition DFT's relaxation, 2 runs (8 atoms): 9 to 10 s each on 4 vCPUs (AMD EPYC).", "VASP, BEEF-vdW relaxation, 2 runs (8 atoms): 5.1 min (144 k-points, 5 steps) and 9.2 min (320 k-points, 4 steps) on 16 vCPUs (AMD EPYC).", "VASP, BEEF-vdW single point with band energies (8 atoms, 320 k-points, bands at 141 k-points): 4.3 min on 16 vCPUs (AMD EPYC).", "Together these used 6.9 vCPU-hours."]}}